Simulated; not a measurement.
{"formula": "Cs2IrO2Cl4", "space_group": "I4/mmm", "property": "magnetic ground state among collinear orders", "method": {"name": "r²SCAN+rVV10", "program": "dft", "known_error": "On insulators without a U in our tests, it told rightly whether a magnet has a net moment or is an antiferromagnet in 124 of 135, missed measured ordered moments by 0.4 μB on average, and gave an order to 9 of 22 that really have none. Its competing phases and elements may have used any of our builds. Put on one zero, their energies agreed within 0.13 meV per atom in nine of ten, but about one magnetic run in fifty ended in another state."}, "notes": ["The moments are spins alone, and a site's is that within a sphere whose radius is about 0.4 of its atom's shortest bond.", "The values with spin–orbit coupling rest on a further run, with no atom moved and the spins started along c. All the others leave it out."], "caution": "Some of these results are doubtful; see the notes after them.", "values": {"magnetic_order": "ferromagnetic", "kind_of_order_is_decided_in_this_method": false, "net_moment_μB_per_formula_unit": 1.0, "magnetisation_T": 0.048, "site_moments_μB": {"Ir": 0.28, "O": 0.25}, "with_spin_orbit": {"sizes_of_spin_moments_μB": {"Ir": 0.26, "O": 0.27}, "net_spin_moment_μB_per_formula_unit": 1.0}, "without_it_on_the_same_k_points": {"sizes_of_spin_moments_μB": {"Ir": 0.28, "O": 0.25}, "net_spin_moment_μB_per_formula_unit": 1.0}, "list_of_orders_from_another_structure_or_filling": [{"order": "spins opposed in all of the Ir–Ir pairs at 6.90 Å and none at 7.03 Å", "energy_meV_per_magnetic_atom": -0.2}, {"order": "spins opposed in none of the Ir–Ir pairs at 6.90 Å and all at 7.03 Å", "energy_meV_per_magnetic_atom": -0.1}, {"order": "spins opposed in all of the Ir–Ir pairs at 6.90 Å and all at 7.03 Å", "energy_meV_per_magnetic_atom": -0.1}, {"order": "parallel spins", "energy_meV_per_magnetic_atom": 0}]}, "structure": {"cell": {"a": 6.897, "c": 10.204}, "sites": [["Cs", "4d", 0, 0.5, 0.25], ["Ir", "2a", 0, 0, 0], ["O", "4e", 0, 0, 0.1753], ["Cl", "8h", 0.2429, 0.2429, 0]], "relaxed_in": "r²SCAN+rVV10", "starting_structure": "a calculated one from the Alexandria database"}, "ground_state": {"method": "r²SCAN+rVV10", "program": "dft", "energy_above_hull_meV_per_atom": 102}, "notes_on_the_results": {"notes": ["By their coarse meshes of k-points, the list's energies can be several meV off.", "The runs in the list of orders had another structure, spin state or filling of the orbitals than the ground state, so their energies don't measure the coupling of its spins.", "The magnetic order is undecided, since the lowest states are too close to rank with confidence. One of them has opposed spins and no net moment, and the values are for another.", "No state is clearly lower than this one, of those found from 11 collinear starts. The list's distances and energies, per Ir, are from rougher runs with fewer k-points, on one structure close to the final one. With the two compared states relaxed and with the full k-points, the best other state lies 0.2 meV per Ir lower. That is so slight that parallel spins are shown by convention. In the rougher runs, an opposed order at −0.2 meV per Ir has a gap in r²SCAN+rVV10 that is 0.07 eV wider than parallel spins'.", "Parallel spins gain 70 meV per Ir on leaving the crystal's symmetry, under which the electrons share a degenerate level's orbitals equally. That comes from filling some of those orbitals rather than others, together with the distortion, and mostly from the filling if the atoms hardly move.", "A distortion to a lower symmetry strains the crystal by up to 1.0% and shifts atoms by up to 0.02 Å, which is averaged out in the structure that is given.", "In r²SCAN+rVV10, a gap as narrow as this crystal's is often half the real one, or less."]}}